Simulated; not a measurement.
{"material": "amorphous SiO₂/largely crystalline HfO₂ with an oxide layer of 50% Ca and 50% Ta", "family": "dipole layers between amorphous silica and largely crystalline hafnia", "design": {"dopant": "Ta", "codopant": "Ca", "share": 50}, "added_cations_1e14_per_cm2": {"Ca": 3.63, "Ta": 3.63}, "method": "Learned potentials made this structure. NEP89 quenched the two films, and PET-MAD relaxed them, and then, with every mass set to 25 u, melted the middle of the stack at 5000 K, held it at 3200 K for 4.5 ps, cooled it to 1400 K in 9 ps and then to 100 K, and relaxed it. r²SCAN at 500 eV (PAW, Γ point, dipole correction) then relaxed it for up to 12 steps, towards 0.12 eV/Å. Atoms tagged 0 stayed where the potentials put them, and those tagged 2 moved as one body. The undoped stacks' and crystalline oxides' values were calculated beforehand in the DFT code, with the same PAW files. A threshold shift is the vacuum step of a blank, which is the same stack with a layer of HfO₂, less this stack's.", "check_against_measurements": "This method missed its check: for six elements, differences between mean shifts were 0.32 V off, where 0.25 was allowed and predicting no change gives 0.44. That supports a large change's direction, and not its size. The other quantities are unchecked. No measured shift was compared for Ca.", "limits": "There is no silicon channel, gate metal or fixed charge, and the layer was put at the interface by hand. The potentials have no explicit long-range electrostatics. PET-MAD's energies favour large dipoles more than r²SCAN's do, so it probably exaggerates differences between layers. The slab's free faces can set its gap. The melt's height is fixed by an assumed volume for each oxide, which the added thickness mostly repeats.", "note": "This is one small glass. Its step scatters from glass to glass by 0.6 to 1.2 V, depending on the layer, so only the mean of many is a prediction. A state's shares are as the DFT code divides it among the atoms, and another division would give other shares.", "zero_of_the_shifts": "The blank only adds HfO₂ to HfO₂, which should shift nothing, yet its vacuum step lies 0.26 ± 0.05 V from that of the stack with no layer, for an unknown cause. So the zero of these shifts is unsure by about that much, and those from the blank were mostly more negative than the measured ones.", "threshold_shift_of_all_cells_V": {"mean": -0.554, "standard_error": 0.076, "cells": 128, "mean_from_the_stack_with_no_layer": -0.289}, "r2SCAN": {"vacuum_step_hafnia_less_silica_eV": -1.895, "slab_gap_eV": 3.545, "highest_filled_state_shares": {"O": 0.95, "Si": 0.04, "Hf": 0.0, "Ca": 0.01, "Ta": 0.0}, "lowest_empty_state_shares": {"O": 0.44, "Si": 0.0, "Hf": 0.21, "Ca": 0.02, "Ta": 0.33}, "threshold_shift_V": 0.472, "largest_force_left_eV_per_angstrom": 0.204, "dopants": {"Ca": {"effective_coordination_number": 4.45, "oxygen_bond_angstrom": 2.299, "share_of_its_oxygens_on_Si": 0.54, "share_of_its_oxygens_on_Hf": 0.23}, "Ta": {"effective_coordination_number": 4.74, "oxygen_bond_angstrom": 1.912, "share_of_its_oxygens_on_Si": 0.3, "share_of_its_oxygens_on_Hf": 0.55}}, "Si_O_Si_bridges": 40, "oxygens_on_one_Si": 16, "O_O_bonds": 0}, "structure_from_the_learned_potentials": {"cell_angstrom": [10.5, 10.5, 29.0], "elements": "O O Si O O O O O O Si Si O Si Si Si O O O Si O O O Si O O O Si Si O O Si O O O Si O Si O O Si O O O O O Si O Si O Si Si O O Si Si Si O O O O O Si O O O O Si Si O O O O Hf Hf O Hf O O Hf O Hf O O Hf Hf O Hf O Hf O O O O O O Hf O O O O O Hf O Hf O O Hf Hf O O Hf O O O O O O O O O Hf O O O O Hf O O Hf Hf Hf O O Hf O Hf Hf O O O O O Hf O O O Ca Ta O O O O Ca O Ta Ca O O Ca O O Ta O O O Ta", "tags": "1000010001111101010001000001111010010001110111011001110010010001001010101112121211112221212222111111221111212121222121221211221211112222222211221111111111111111111111", "positions_angstrom": [[5.029, 4.191, 10.012], [2.27, 1.735, 8.281], [4.449, 5.534, 6.083], [8.019, 7.15, 5.091], [8.524, 3.012, 6.315], [10.335, 6.715, 10.536], [5.318, 6.712, 5.342], [0.569, 9.319, 8.531], [6.514, 10.289, 7.581], [2.9, 0.78, 9.467], [2.994, 7.254, 11.782], [5.849, 8.604, 9.601], [7.562, 2.702, 11.96], [7.874, 8.08, 14.194], [6.81, 8.898, 8.398], [7.842, 1.284, 12.729], [5.598, 1.404, 5.718], [8.343, 9.032, 9.019], [6.651, 0.181, 5.983], [6.735, 7.722, 7.289], [9.37, 0.597, 7.734], [1.959, 0.491, 10.759], [8.494, 4.187, 7.428], [1.124, 5.967, 8.206], [9.398, 8.479, 6.782], [2.342, 7.92, 7.06], [1.857, 1.486, 6.693], [10.014, 3.183, 9.961], [4.159, 1.543, 10.082], [3.309, 6.318, 13.036], [6.727, 0.093, 13.124], [7.057, 4.287, 8.128], [4.286, 3.15, 12.291], [2.818, 5.676, 5.989], [5.484, 4.293, 8.473], [7.542, 9.72, 14.322], [4.62, 2.615, 6.216], [8.17, 0.663, 5.546], [8.886, 5.684, 7.012], [5.827, 8.208, 11.178], [4.239, 8.199, 11.45], [5.175, 4.973, 15.308], [1.88, 10.378, 6.461], [10.317, 1.611, 10.05], [6.53, 7.189, 14.462], [1.082, 5.804, 9.835], [4.791, 5.529, 7.679], [0.438, 0.706, 11.259], [6.548, 9.441, 11.97], [1.972, 9.331, 7.695], [1.638, 6.504, 6.74], [0.708, 4.267, 10.271], [0.348, 1.73, 12.523], [4.891, 2.757, 10.875], [9.27, 1.555, 6.411], [6.573, 7.714, 5.669], [2.453, 6.332, 10.499], [0.367, 1.914, 6.134], [4.869, 4.063, 5.484], [5.365, 0.641, 13.654], [4.868, 2.918, 7.817], [9.285, 6.987, 6.129], [3.149, 9.836, 8.687], [6.446, 2.268, 10.873], [9.59, 3.572, 8.456], [6.321, 9.27, 5.196], [8.584, 2.031, 16.324], [9.541, 9.507, 8.038], [6.406, 6.736, 11.458], [3.066, 2.214, 5.896], [10.188, 9.832, 11.635], [0.346, 6.641, 5.738], [5.114, 4.501, 19.743], [8.423, 4.354, 19.748], [8.938, 8.368, 18.075], [3.167, 0.662, 22.372], [6.607, 0.439, 20.288], [8.417, 9.754, 21.893], [4.977, 9.576, 19.816], [6.666, 7.349, 23.906], [8.144, 9.591, 16.583], [8.56, 2.783, 17.824], [10.246, 0.298, 20.206], [6.65, 1.628, 18.541], [10.167, 5.91, 22.383], [3.163, 4.536, 23.857], [8.42, 3.245, 23.48], [10.144, 8.217, 20.221], [4.918, 8.497, 23.477], [10.09, 5.647, 20.334], [1.418, 7.026, 22.091], [4.916, 1.781, 22.086], [4.917, 7.028, 22.088], [3.165, 9.786, 23.84], [8.732, 5.667, 18.234], [8.305, 9.313, 19.876], [1.308, 2.722, 18.192], [6.408, 8.7, 16.901], [6.562, 8.408, 19.796], [9.238, 2.846, 15.108], [10.165, 7.348, 23.906], [3.167, 5.909, 22.383], [3.099, 0.344, 20.22], [1.436, 4.119, 19.741], [0.31, 6.695, 13.377], [7.191, 4.003, 12.811], [6.666, 5.912, 22.38], [3.038, 1.529, 18.35], [10.171, 2.096, 23.9], [3.335, 3.123, 19.584], [8.417, 8.5, 23.478], [3.367, 8.362, 19.438], [8.422, 4.504, 21.9], [1.421, 1.78, 22.081], [1.412, 9.752, 21.893], [8.241, 0.246, 18.47], [6.669, 9.792, 23.849], [4.908, 0.539, 18.329], [4.922, 9.753, 21.894], [10.172, 4.538, 23.858], [10.236, 1.483, 18.569], [3.167, 2.092, 23.906], [6.71, 5.588, 20.279], [8.868, 8.057, 15.471], [4.913, 4.502, 21.901], [4.916, 3.245, 23.482], [1.098, 5.592, 18.418], [6.668, 4.539, 23.851], [2.888, 6.729, 18.186], [5.546, 7.06, 16.283], [1.468, 9.406, 19.753], [2.742, 5.083, 16.745], [8.416, 7.029, 22.089], [10.169, 0.661, 22.373], [6.667, 2.098, 23.902], [1.417, 8.496, 23.478], [6.667, 0.663, 22.375], [3.17, 7.346, 23.909], [10.166, 9.79, 23.848], [8.418, 1.78, 22.087], [3.691, 7.541, 16.445], [3.2, 5.617, 20.071], [1.42, 3.244, 23.479], [1.417, 4.5, 21.898], [7.159, 1.255, 16.369], [1.442, 0.23, 18.245], [5.279, 5.214, 12.946], [10.475, 7.91, 12.063], [1.195, 7.979, 18.195], [5.487, 3.334, 17.991], [1.594, 0.974, 14.89], [4.928, 5.775, 17.974], [1.907, 5.853, 14.654], [8.599, 7.764, 12.779], [10.095, 6.891, 18.766], [3.632, 1.771, 14.029], [6.814, 3.079, 19.954], [1.805, 8.343, 12.011], [8.282, 5.655, 11.753], [8.826, 3.414, 11.064], [9.693, 0.817, 16.545], [4.296, 4.095, 16.664], [1.606, 3.646, 14.288], [3.614, 2.349, 16.441], [10.085, 3.089, 19.938], [0.479, 2.236, 14.327]]}, "structure_after_r2SCAN": {"cell_angstrom": [10.5, 10.5, 29.0], "elements": "O O Si O O O O O O Si Si O Si Si Si O O O Si O O O Si O O O Si Si O O Si O O O Si O Si O O Si O O O O O Si O Si O Si Si O O Si Si Si O O O O O Si O O O O Si Si O O O O Hf Hf O Hf O O Hf O Hf O O Hf Hf O Hf O Hf O O O O O O Hf O O O O O Hf O Hf O O Hf Hf O O Hf O O O O O O O O O Hf O O O O Hf O O Hf Hf Hf O O Hf O Hf Hf O O O O O Hf O O O Ca Ta O O O O Ca O Ta Ca O O Ca O O Ta O O O Ta", "tags": "1000010001111101010001000001111010010001110111011001110010010001001010101112121211112221212222111111221111212121222121221211221211112222222211221111111111111111111111", "positions_angstrom": [[5.026, 4.201, 10.014], [2.27, 1.735, 8.281], [4.449, 5.534, 6.083], [8.019, 7.15, 5.091], [8.524, 3.012, 6.315], [10.391, 6.868, 10.335], [5.318, 6.712, 5.342], [0.569, 9.319, 8.531], [6.514, 10.289, 7.581], [2.944, 0.791, 9.444], [3.042, 7.202, 11.851], [5.881, 8.566, 9.634], [7.609, 2.734, 11.911], [8.201, 8.289, 14.124], [6.81, 8.898, 8.398], [7.956, 1.299, 12.602], [5.598, 1.404, 5.718], [8.34, 9.042, 9.014], [6.651, 0.181, 5.983], [6.735, 7.722, 7.289], [9.37, 0.597, 7.734], [2.045, 0.569, 10.777], [8.494, 4.187, 7.428], [1.124, 5.967, 8.206], [9.398, 8.479, 6.782], [2.342, 7.92, 7.06], [1.857, 1.486, 6.693], [10.034, 3.267, 9.97], [4.252, 1.51, 10.01], [3.275, 6.171, 13.048], [6.844, 0.153, 13.059], [7.057, 4.287, 8.128], [4.308, 3.106, 12.231], [2.818, 5.676, 5.989], [5.484, 4.293, 8.473], [7.74, 9.881, 14.272], [4.62, 2.615, 6.216], [8.17, 0.663, 5.546], [8.886, 5.684, 7.012], [5.952, 8.16, 11.213], [4.372, 8.039, 11.576], [5.559, 5.136, 15.157], [1.88, 10.378, 6.461], [10.391, 1.711, 10.086], [6.976, 7.288, 14.456], [1.114, 5.862, 9.814], [4.791, 5.529, 7.679], [0.508, 0.75, 11.24], [6.611, 9.444, 11.986], [1.972, 9.331, 7.695], [1.638, 6.504, 6.74], [0.717, 4.354, 10.295], [0.377, 1.62, 12.606], [4.939, 2.731, 10.822], [9.27, 1.555, 6.411], [6.573, 7.714, 5.669], [2.474, 6.394, 10.507], [0.367, 1.914, 6.134], [4.869, 4.063, 5.484], [5.521, 0.721, 13.638], [4.868, 2.918, 7.817], [9.285, 6.987, 6.129], [3.149, 9.836, 8.687], [6.509, 2.302, 10.808], [9.59, 3.572, 8.456], [6.321, 9.27, 5.196], [8.828, 2.399, 16.151], [9.541, 9.507, 8.038], [6.618, 6.734, 11.523], [3.066, 2.214, 5.896], [10.301, 9.825, 11.436], [0.346, 6.641, 5.738], [5.463, 4.629, 19.569], [8.765, 4.529, 19.546], [9.349, 8.609, 17.9], [3.535, 0.775, 22.185], [7.01, 0.571, 20.085], [8.785, 9.866, 21.706], [5.344, 9.718, 19.626], [7.033, 7.461, 23.719], [8.483, 9.821, 16.417], [8.858, 3.053, 17.686], [10.606, 0.455, 20.018], [6.987, 1.804, 18.372], [10.534, 6.022, 22.196], [3.531, 4.648, 23.67], [8.788, 3.358, 23.292], [10.494, 8.363, 20.075], [5.286, 8.609, 23.29], [10.479, 5.78, 20.138], [1.786, 7.138, 21.904], [5.283, 1.893, 21.899], [5.285, 7.14, 21.901], [3.532, 9.899, 23.653], [9.073, 5.896, 18.067], [8.675, 9.51, 19.676], [1.668, 2.93, 18.012], [6.836, 8.871, 16.801], [6.944, 8.572, 19.602], [9.393, 3.201, 14.905], [10.533, 7.46, 23.719], [3.535, 6.022, 22.196], [3.455, 0.491, 20.036], [1.786, 4.319, 19.548], [0.202, 6.415, 13.011], [7.173, 3.953, 12.84], [7.034, 6.025, 22.193], [3.395, 1.714, 18.162], [10.538, 2.208, 23.712], [3.687, 3.281, 19.416], [8.785, 8.612, 23.291], [3.728, 8.519, 19.292], [8.79, 4.617, 21.713], [1.789, 1.892, 21.894], [1.78, 9.864, 21.706], [8.68, 0.488, 18.255], [7.037, 9.904, 23.662], [5.262, 0.705, 18.165], [5.29, 9.865, 21.707], [10.539, 4.65, 23.67], [10.588, 1.7, 18.407], [3.535, 2.205, 23.719], [7.065, 5.727, 20.084], [9.329, 8.369, 15.289], [5.28, 4.614, 21.713], [5.284, 3.358, 23.294], [1.436, 5.774, 18.197], [7.035, 4.651, 23.664], [3.24, 6.924, 17.997], [5.948, 7.213, 16.217], [1.836, 9.592, 19.568], [3.097, 5.335, 16.486], [8.783, 7.141, 21.902], [10.537, 0.773, 22.186], [7.035, 2.211, 23.715], [1.785, 8.608, 23.29], [7.035, 0.775, 22.187], [3.537, 7.458, 23.722], [10.534, 9.902, 23.661], [8.786, 1.892, 21.899], [4.164, 7.83, 16.417], [3.529, 5.765, 19.882], [1.787, 3.357, 23.292], [1.785, 4.613, 21.711], [7.498, 1.469, 16.244], [1.782, 0.438, 18.066], [5.291, 5.178, 12.743], [10.587, 7.929, 11.899], [1.561, 8.178, 18.033], [5.811, 3.478, 17.818], [1.813, 0.759, 14.807], [5.26, 5.896, 17.817], [1.716, 5.625, 14.478], [8.789, 7.99, 12.665], [10.461, 7.088, 18.604], [3.716, 1.741, 13.969], [7.161, 3.232, 19.795], [1.903, 8.326, 12.197], [8.488, 5.635, 12.201], [8.865, 3.506, 11.087], [10.088, 1.264, 16.25], [4.627, 4.293, 16.476], [1.786, 3.417, 14.385], [3.929, 2.536, 16.278], [10.436, 3.249, 19.756], [0.62, 2.03, 14.426]]}, "run_times": ["melt and quench of 2 cells with the learned potential PET-MAD, 64 runs (166 atoms): 2,098 to 5,606 s each on 4 vCPUs (AMD EPYC, Intel Xeon).", "r²SCAN relaxation, 128 runs (166 atoms): 123 to 838 s each on 16 vCPUs (AMD EPYC, Intel Xeon).", "HSE06 single point, 4 runs (166 atoms): 647 to 908 s each on 16 vCPUs (AMD EPYC, Intel Xeon)."]}